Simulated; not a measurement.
{"formula": "Ni9Ge4B2", "space_group": "I-42m", "property": "optical response and colour of a metal", "method": {"name": "r²SCAN", "program": "dft", "known_error": "In our tests on 21 metals, its reflectance near 633 nm missed the measured one by 4 percentage points in the median, but by 19 to 28 in copper, TiN and AuAl₂, and in an earlier test by 38 in VN."}, "notes": ["The spectrum is that of independent particles, without local fields or spin–orbit coupling. The free electrons' damping isn't calculated, but taken as 0.1 eV. The transitions between bands are smeared by 0.1 eV, and their lifetimes, which would smooth peaks and dips, are left out.", "A reflectance is a flat surface's at normal incidence, and the colour is that of its mirror reflection in daylight. They and ε are means over polarisations. The film is free-standing and has that mean ε, and the sunlight is AM1.5G. The sphere is far smaller than the wavelength, and a value for a range is a mean over photon energy.", "The lowest plasmon is taken as the first energy at which ε₁ rises through zero with an ε₂ under 2, or under 5 if that zero is sharp. The strongest peak of energy loss can lie far higher. Over 8 eV ε₁ often grazes zero, so the plasmon can be many eV wide, and another zero could have counted. Its energy hasn't been tested against measurement."], "values": {"unscreened_plasma_energy_of_free_electrons_eV": 3.03, "least_unscreened_plasma_energy_over_polarisations_eV": 2.41, "polarisation_of_plasmon_and_onset": "along c", "lowest_plasmon_eV": 20.13, "interband_onset_eV": null, "reflectance_percent": {"450 nm": 47, "550 nm": 52, "633 nm": 56, "650 nm": 56}, "permittivity_at_633_nm": {"ε1": -2.8, "ε2": 21}, "interband_ε2": {"0.5 eV": 56, "0.75 eV": 41, "1 eV": 36, "1.25 eV": 32, "1.5 eV": 27, "2 eV": 20, "3 eV": 10, "5 eV": 10}, "plasmonic_quality_−ε1/ε2_at_633_nm": 0.13, "colour_CIELAB": {"L*": 78, "a*": 1, "b*": 6, "C*": 6}, "sunlight_absorbed_by_an_opaque_piece_percent": 44, "daylight_through_a_10_nm_film_percent": 26, "width_of_hyperbolic_range_eV": 0.0, "absorption_of_a_small_sphere_in_water_um2_per_um3": {"400 to 700 nm": 17, "700 to 1350 nm": 5.0}, "mean_interband_ε2_from_800_to_2500_nm": 37}, "structure": {"cell": {"a": 8.724, "c": 4.285}, "sites": [["Ni", "2a", 0, 0, 0], ["Ni", "16j", 0.0773, 0.3024, 0.2485], ["Ge", "8i", 0.1544, 0.1544, 0.7081], ["B", "4c", 0, 0.5, 0]], "relaxed_in": "r²SCAN", "starting_structure": "a calculated one, made by putting other elements into a structure from the Materials Project or the Crystallography Open Database and relaxing it with the learned potential PET-OMat"}, "ground_state": {"method": "r²SCAN", "program": "dft", "energy_above_hull_meV_per_atom": 11, "magnetic_order": "none"}, "notes_on_the_results": {"notes": ["The free electrons' plasma energy is 3.03 eV (2.4 across c and 4.0 along c). The plasmon is given for light polarised along c, where the crystal conducts best. That polarisation's ε₁ first rises through zero at 1.48 eV, but with an ε₂ of 18 that is too damped to count as a plasmon. The lowest zero that is sharp, or has little loss, is the plasmon at 20.13 eV.", "Up to 8 eV, the mean ε₂ of the transitions between bands has a local peak of 12 at 5.9 eV. For light polarised along c, the ε₂ of the transitions between bands is already over 1 at 0.3 eV, the lowest energy that is looked at, so no onset is given. A clear window, in which it stays under 1 just above the plasmon, is looked for only where the plasmon lies under 5 eV.", "At 633 nm, by axis, ε is −5.2 + 24i across c and 1.9 + 15i along c. Depending on the polarisation, it reflects 61% across c and 47% along c, a contrast of 14 points.", "The absorption of a small sphere of it in water has no strong, clear peak between 0.5 and 5 eV, but rises to 39 μm² per μm³ by 5 eV. The sphere's plasmon needs ε₁ near −3.5 and a small ε₂.", "From 1.65 eV to 3.17 eV, ε₁ is negative for one polarisation and positive for another, and that is the widest of several such stretches. But to count as hyperbolic it has to be larger in size than ε₂ in both, and no such range is 0.05 eV wide. Within that stretch it comes nearest at 2.32 eV, where ε is −3.2 + 16i across c and 2.7 + 13i along c."]}, "run_times": {"this_property": ["r²SCAN single point with independent-particle optics (15 atoms, 360 k-points, 213 bands, k·p interpolation between the k-points): 3.4 min on 4 vCPUs (Intel Xeon)."]}}